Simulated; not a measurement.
{"material": "amorphous Ni₆₇W₁₇Zr₁₆", "nominal_atomic_percent": {"Ni": 67.0, "W": 17.0, "Zr": 16.0}, "how_its_cells_were_made": "The learned potential PET-MAD-S 1.6 cooled 6 melts of about 100 atoms (starting temperature 2000 to 2400 K) at 16 to 19 K/ps, with its pressure corrected to DFT's, to 45% of their starting temperature, and then to 300 K in a few ps. VASP, in r²SCAN at one k-point, without spin, then relaxed each glass's atoms and volume at 0 K. So fast a quench leaves more disorder than a real glass has, and the composition may really crystallise or unmix.", "cell": "Number 5 of 6. One cell's values scatter about the glass's.", "atoms_in_the_cell": {"Ni": 67, "W": 17, "Zr": 16}, "structure": {"method": "A learned potential's quench, relaxed in r²SCAN by VASP.", "cubic_cell_side_angstrom": 10.987, "positions_angstrom": {"Ni": [[3.91, 9.94, 2.11], [3.85, 4.47, 4.64], [4.37, 8.84, 4.09], [2.58, 4.06, 6.78], [0.64, 2.84, 6.4], [9.35, 2.03, 9.65], [10.75, 7.5, 7.68], [6.99, 4.53, 7.71], [0.98, 7.94, 9.66], [1.7, 5.76, 10.53], [6.22, 0.85, 2.78], [10.88, 5.19, 6.86], [5.6, 2.75, 4.14], [8.25, 6.77, 10.56], [9.53, 2.15, 1.12], [9.82, 3.68, 5.03], [5.97, 4.57, 5.67], [5.34, 9.67, 8.34], [0.41, 1.27, 10.68], [6.16, 10.09, 1.26], [2.91, 1.85, 10.35], [2.33, 9.47, 5.15], [2.09, 10.92, 0.94], [0.35, 1.9, 4.03], [9.54, 5.89, 3.57], [9.76, 1.2, 5.78], [7.22, 10.18, 9.77], [4.01, 6.31, 10.5], [4.2, 10.42, 10.67], [10.94, 1.14, 8.04], [4.87, 6.94, 8.35], [8.52, 4.72, 1.59], [8.02, 7.48, 4.61], [4.16, 5.82, 6.44], [7.29, 4.76, 3.64], [1.48, 4.86, 1.71], [2.68, 1.87, 7.76], [6.52, 3.14, 1.86], [7.11, 8.05, 8.53], [8.63, 8.42, 6.8], [4.7, 2.64, 6.51], [5.92, 0.55, 6.91], [9.45, 10.97, 10.9], [0.8, 6.76, 3.0], [2.24, 0.4, 3.39], [8.33, 10.85, 2.28], [3.37, 8.59, 9.13], [2.74, 2.37, 4.86], [1.69, 8.87, 7.33], [0.22, 9.3, 0.58], [6.53, 6.77, 6.62], [8.31, 8.98, 0.72], [8.38, 5.31, 5.76], [6.29, 5.78, 9.67], [7.18, 0.54, 4.88], [6.76, 2.3, 8.58], [10.53, 5.66, 9.35], [6.79, 9.26, 3.42], [0.18, 10.37, 4.41], [3.22, 4.1, 0.18], [5.33, 2.93, 10.71], [3.51, 10.64, 7.11], [5.19, 7.89, 2.02], [10.66, 4.02, 0.23], [10.55, 9.95, 6.84], [10.48, 3.9, 2.67], [2.73, 7.01, 4.6]], "W": [[8.68, 6.18, 7.97], [8.86, 9.89, 4.85], [5.83, 5.41, 1.1], [3.26, 6.37, 2.12], [1.68, 8.98, 2.83], [6.38, 9.21, 5.97], [4.04, 8.26, 6.51], [9.38, 3.28, 7.5], [4.1, 3.81, 2.38], [1.43, 0.58, 6.06], [9.72, 8.65, 2.77], [7.34, 2.65, 6.09], [7.66, 7.0, 2.12], [4.29, 1.33, 1.45], [2.57, 8.31, 0.48], [4.69, 1.01, 8.93], [10.75, 0.15, 2.13]], "Zr": [[5.77, 8.22, 10.62], [1.02, 3.43, 9.12], [5.51, 6.59, 4.19], [4.44, 4.16, 8.69], [10.52, 6.66, 0.81], [8.52, 2.27, 3.39], [7.17, 1.22, 0.17], [1.53, 2.44, 1.76], [8.09, 4.11, 10.23], [4.48, 0.39, 4.7], [8.35, 0.24, 7.73], [2.09, 6.33, 7.98], [10.92, 7.61, 5.26], [1.69, 10.57, 9.27], [9.56, 8.84, 9.44], [1.31, 4.63, 4.45]]}}, "density": {"method": "The volume that VASP's r²SCAN gave after the learned potential's quench.", "known_error": "Against 31 measured amorphous metals it was 3% high on average, and its root-mean-square error in a change was 9%.", "g_per_cm3": 10.7}, "resistivity": {"method": "Calculated by the Kubo–Greenwood formula, in r²SCAN without spin, by our plane-wave PAW DFT code, at 500 eV on a shifted 3×3×3 mesh. The formula's delta function is broadened to a half-width of 0.1 eV at 1/e of its height. The conductivity is averaged over the axes. The structure is VASP's relaxed one, with no thermal motion, so the temperature enters only by the Fermi function. Spin–orbit coupling, localisation beyond the cell, and a real sample's impurities, voids and surfaces are left out.", "known_error": "It narrowly missed our bar on 93 measured amorphous metals with under 40% of Mn, Fe and Co. It was about 10% low on average, and the root-mean-square error of the logarithm was 26% (32% among films), against 53% for one constant. By a split made afterwards, the 71 that are based on transition metals give 21% against 28%, with 83% of clearly different pairs in the right order, where our bar is 85%. All ten that measure over 300 µΩ cm came out at 0.4 to 0.7 of that. Only one of the 93 held nitrogen, and none was a boride or phosphide of an early transition metal.", "at_300_k_microohm_cm": 158.0, "at_other_broadenings_microohm_cm": {"0.05 eV": 159.0, "0.2 eV": 161.0, "0.4 eV": 157.0}, "notes_on_the_results": {"cautions": ["Among the checked alloys that were calculated at 100 to 200 µΩ cm, one constant did as well as this method (22%), so a small difference from another such alloy may not be real."]}}, "density_of_states": {"method": "Our sums over the same levels, in r²SCAN without spin, by our plane-wave PAW DFT code, each broadened by exp(−x²/s²) with s = 0.15 eV, and counting both spins.", "known_error": "It wasn't checked against measurements. A measured Sommerfeld coefficient is larger than the bare one, by the electrons' coupling to vibrations and spins.", "at_the_fermi_level_per_ev_and_atom": 0.79}, "run_times": ["r²SCAN ground state and Kubo–Greenwood sums in our DFT code (100 atoms): 304 s on 16 vCPUs (AMD EPYC)."]}